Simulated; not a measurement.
{"material": "amorphous Si₈₈Ge₇B₅ oxide", "family": "silicate glasses and oxynitrides", "design": {"base": "Si", "second": "B", "second_percent": 5, "third": "Ge", "third_percent": 7, "fourth": null, "fourth_percent": 0, "nitrogen": 0}, "nominal_atomic_percent": {"B": 1.68, "Ge": 2.35, "O": 66.39, "Si": 29.58}, "method": "One cell of this glass, which learned potentials quenched from the melt and DFT then relaxed. One cell's values scatter about the glass's. Springs kept the hot anions from pairing. So fast a quench leaves more disorder than a real glass has, and the composition may really crystallise or unmix. VASP then calculated the cells in r²SCAN+rVV10 at one k-point, without spin. A cell counts as relaxed if no force is over 0.15 eV/Å. A learned potential proposes how the ions follow a strain or a field, and directions in which it slides are pinned. That can leave one cell's modulus a fifth too high. The moduli are Voigt's averages, an upper bound. Neighbours are counted within 1.32 times the cation's usual distance to its three nearest anions, and their means are over the cations. The mean bond length averages each kind of bond's median. The formation energy is from the elements' crystals and molecules, whose runs had their own cutoff and k-meshes, with no correction. The electrons' responses are plain r²SCAN's. The spectrum is of independent electrons on a finer mesh, with the empty bands raised by HSE06's shift. Tauc's line is fitted where α is 30,000 to 200,000 per cm, and no gap is given where it ends well below the cells' lowest transitions. The index is at 633 nm, from ε∞ in a finite field, with that spectrum's dispersion.", "check_against_measurements": {"summary": "Against measurements on dense films and bulk glasses of oxides and oxynitrides, this method's mean error, and its root-mean-square error in a change, were: density 1% low and 5% (45 cases); Young's modulus 18% low and 21% (29 cases); index 1% high and 3% (34 cases); dielectric constant κ 3% low and 37% (76 cases); Tauc gap 13% low and 23% (31 cases, and 1 with no value). Over amorphous materials of all sorts, they were 1% high and 2% for 50 bond lengths, and 1% high and 13% for 53 coordination numbers. No formation energy or thermal conductivity was compared.", "properties": {"density": {"bar": "met", "least_change_taken_as_resolved": "12%"}, "Young's modulus": {"bar": "missed, with an error in a change of 21% (23% among films), against a bar of 11% and 64% for predicting no change", "least_change_taken_as_resolved": "26%"}, "refractive index": {"bar": "missed, with an error in a change of 4.1% among films, against a bar of 3.5% and 19% for predicting no change", "least_change_taken_as_resolved": "7%"}, "dielectric constant κ": {"bar": "missed, with an error in a change of 37% (45% among films), against a bar of 15% and 90% for predicting no change", "least_change_taken_as_resolved": "57%"}, "Tauc gap": {"bar": "missed, with an error in a change of 23%, against a bar of 9% and 39% for predicting no change", "least_change_taken_as_resolved": "26%"}, "mean bond length": {"bar": "missed, with an error in a change of 2.7% among films, against a bar of 2% and 22% for predicting no change", "least_change_taken_as_resolved": "4%"}, "mean coordination number": {"bar": "missed, with an error in a change of 13% (15% among films), against a bar of 10% and 69% for predicting no change", "least_change_taken_as_resolved": "17%"}}}, "atoms_in_the_cell": {"Ge": 3, "O": 66, "Si": 30}, "density_g_per_cm3": 2.304, "youngs_modulus_gpa": 60.041, "mean_coordination": 4.0, "mean_bond_length_angstrom": 1.634, "formation_energy_ev_per_atom": -2.873, "bulk_modulus_gpa": 32.239, "shear_modulus_gpa": 25.236, "failures": [], "structure_from_the_learned_potential": {"cubic_cell_side_angstrom": 11.532, "positions_angstrom": {"Ge": [[5.054, 2.751, 7.071], [5.475, 11.133, 10.525], [0.391, 0.45, 5.906]], "O": [[1.344, 0.687, 2.125], [8.8, 0.171, 3.085], [8.549, 9.5, 1.729], [0.148, 11.292, 4.314], [10.84, 6.932, 10.675], [8.162, 6.898, 7.068], [6.686, 11.054, 4.443], [4.543, 6.332, 4.808], [6.637, 10.347, 7.051], [10.382, 4.509, 6.084], [6.444, 8.226, 0.96], [7.232, 2.082, 4.112], [7.769, 8.732, 5.226], [1.691, 9.665, 2.6], [4.734, 10.052, 0.119], [2.074, 0.086, 6.143], [4.213, 10.315, 6.576], [10.642, 5.108, 0.98], [10.51, 4.654, 3.5], [1.987, 2.234, 4.121], [5.503, 1.094, 7.075], [3.47, 2.842, 6.314], [6.992, 8.418, 8.904], [2.872, 7.119, 6.667], [0.884, 7.022, 8.51], [9.143, 10.059, 8.562], [9.544, 6.721, 4.837], [9.189, 4.939, 10.371], [5.193, 3.344, 8.727], [9.381, 0.378, 0.559], [10.912, 10.438, 2.02], [4.041, 7.517, 0.205], [8.868, 10.947, 6.029], [1.887, 9.298, 7.382], [7.674, 2.287, 0.131], [2.543, 4.732, 4.552], [2.798, 9.313, 4.811], [6.472, 0.766, 2.021], [8.759, 2.444, 6.186], [11.407, 2.081, 6.228], [0.146, 4.66, 9.665], [5.607, 3.214, 1.41], [8.694, 6.853, 0.816], [9.618, 2.779, 1.789], [4.23, 5.479, 10.039], [5.328, 1.182, 11.222], [1.878, 6.297, 10.833], [8.594, 8.832, 10.814], [8.158, 4.491, 4.644], [4.462, 3.067, 3.877], [10.207, 2.559, 10.776], [3.266, 7.808, 9.197], [7.142, 10.829, 10.106], [11.168, 11.049, 7.179], [6.299, 3.541, 6.149], [3.077, 2.694, 1.73], [10.013, 3.204, 8.315], [2.519, 7.166, 3.316], [6.488, 5.804, 8.772], [10.06, 8.677, 6.528], [5.568, 7.48, 6.935], [4.036, 5.156, 2.417], [4.238, 8.908, 2.441], [4.698, 10.987, 8.987], [4.391, 5.228, 7.331], [0.62, 3.253, 2.053]], "Si": [[4.357, 6.557, 6.397], [3.106, 3.211, 4.792], [3.375, 6.791, 10.479], [5.096, 4.968, 8.784], [10.174, 3.029, 6.724], [1.737, 2.199, 2.495], [9.773, 6.003, 11.487], [4.329, 3.55, 2.316], [2.683, 10.116, 6.212], [7.288, 0.639, 3.422], [10.71, 3.946, 2.083], [6.818, 7.153, 7.927], [2.841, 8.769, 3.291], [5.262, 11.094, 7.473], [7.588, 3.117, 5.284], [8.044, 8.346, 0.717], [7.965, 9.555, 9.532], [9.651, 5.112, 4.765], [9.393, 10.878, 1.821], [10.263, 3.84, 9.768], [8.893, 7.747, 5.89], [0.552, 6.225, 9.903], [0.681, 10.911, 2.821], [9.239, 1.988, 0.412], [7.441, 10.273, 5.641], [2.192, 7.819, 7.96], [4.883, 8.678, 0.956], [3.39, 5.874, 3.741], [9.828, 10.186, 7.105], [6.275, 1.86, 0.816]]}}, "structure_relaxed_by_dft": {"cubic_cell_side_angstrom": 11.512, "positions_angstrom": {"Ge": [[5.048, 2.746, 7.065], [5.456, 11.118, 10.509], [0.4, 0.46, 5.883]], "O": [[1.318, 0.675, 2.11], [8.795, 0.183, 3.091], [8.501, 9.487, 1.746], [0.139, 11.25, 4.305], [10.804, 6.921, 10.648], [8.171, 6.906, 7.069], [6.672, 11.05, 4.438], [4.54, 6.304, 4.797], [6.638, 10.319, 7.045], [10.357, 4.518, 6.084], [6.423, 8.199, 0.951], [7.209, 2.103, 4.079], [7.775, 8.728, 5.208], [1.688, 9.635, 2.587], [4.721, 10.039, 0.132], [2.084, 0.098, 6.113], [4.218, 10.298, 6.55], [10.622, 5.087, 0.968], [10.491, 4.641, 3.496], [1.976, 2.206, 4.115], [5.521, 1.092, 7.05], [3.453, 2.815, 6.321], [6.982, 8.414, 8.906], [2.872, 7.107, 6.647], [0.875, 7.015, 8.484], [9.134, 10.058, 8.558], [9.55, 6.73, 4.826], [9.158, 4.923, 10.346], [5.208, 3.331, 8.723], [9.353, 0.368, 0.56], [10.88, 10.393, 2.014], [4.013, 7.505, 0.215], [8.86, 10.949, 6.021], [1.887, 9.294, 7.37], [7.66, 2.287, 0.11], [2.529, 4.707, 4.556], [2.795, 9.292, 4.802], [6.475, 0.756, 1.999], [8.738, 2.451, 6.151], [11.387, 2.094, 6.193], [0.134, 4.653, 9.629], [5.61, 3.21, 1.418], [8.673, 6.834, 0.825], [9.598, 2.765, 1.789], [4.229, 5.463, 10.037], [5.303, 1.193, 11.198], [1.862, 6.28, 10.807], [8.591, 8.824, 10.814], [8.137, 4.513, 4.633], [4.449, 3.048, 3.88], [10.197, 2.551, 10.758], [3.265, 7.786, 9.175], [7.129, 10.82, 10.109], [11.159, 11.063, 7.177], [6.274, 3.55, 6.128], [3.083, 2.658, 1.727], [9.984, 3.175, 8.296], [2.501, 7.141, 3.319], [6.491, 5.796, 8.764], [10.064, 8.687, 6.521], [5.569, 7.467, 6.925], [4.017, 5.134, 2.414], [4.236, 8.879, 2.453], [4.689, 10.972, 8.965], [4.391, 5.212, 7.326], [0.625, 3.245, 2.047]], "Si": [[4.359, 6.541, 6.386], [3.09, 3.184, 4.797], [3.363, 6.773, 10.463], [5.1, 4.954, 8.782], [10.149, 3.028, 6.703], [1.732, 2.18, 2.486], [9.745, 5.986, 11.465], [4.323, 3.531, 2.316], [2.685, 10.103, 6.194], [7.277, 0.65, 3.412], [10.693, 3.933, 2.08], [6.817, 7.15, 7.923], [2.831, 8.74, 3.288], [5.263, 11.073, 7.454], [7.563, 3.132, 5.258], [8.021, 8.326, 0.727], [7.96, 9.55, 9.532], [9.637, 5.12, 4.757], [9.366, 10.853, 1.826], [10.237, 3.826, 9.742], [8.899, 7.751, 5.884], [0.539, 6.218, 9.873], [0.671, 10.872, 2.807], [9.221, 1.98, 0.407], [7.436, 10.266, 5.63], [2.188, 7.809, 7.938], [4.865, 8.658, 0.961], [3.375, 5.849, 3.74], [9.823, 10.193, 7.103], [6.265, 1.861, 0.804]]}}, "run_times": ["melt and quench on the learned potential PET-MAD-S 1.6 (with VASP's single points, to correct its pressure), 6 runs (99 to 101 atoms): 3,677 to 11,070 s each on 4 vCPUs (AMD EPYC, Intel Xeon).", "r²SCAN+rVV10 relaxation in VASP, 6 runs (99 to 101 atoms): 489 to 1,337 s each on 16 vCPUs (AMD EPYC, Intel Xeon).", "r²SCAN response to a field in VASP, 4 runs (101 atoms): 788 to 1,853 s each on 16 vCPUs (AMD EPYC, Intel Xeon).", "r²SCAN response to a field in VASP (again, by damped steps, as the Born charges had missed their sum rule), 2 runs (101 atoms): 1,474 to 2,873 s each on 16 vCPUs (AMD EPYC, Intel Xeon).", "r²SCAN+rVV10 force constants in VASP, 4 runs (101 atoms): 896 to 1,240 s each on 16 vCPUs (AMD EPYC, Intel Xeon).", "r²SCAN+rVV10 elastic constants in VASP, 6 runs (99 to 101 atoms): 1,725 to 2,949 s each on 16 vCPUs (AMD EPYC, Intel Xeon).", "HSE06 levels in VASP, 4 runs (101 atoms): 123 to 200 s each on 16 vCPUs (AMD EPYC).", "r²SCAN optical spectrum in VASP, 4 runs (101 atoms): 361 to 1,042 s each on 16 vCPUs (AMD EPYC, Intel Xeon)."]}